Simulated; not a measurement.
{"material": "amorphous Zr₀.₆Y₀.₄O₁.₈ on 4H-SiC", "family": "amorphous insulators on GaN and silicon carbide", "design": {"channel": "4H-SiC", "host": "Zr", "guest": "Y", "share": 0.4, "nitrogen": 0}, "what": "one periodic stack of amorphous Zr₀.₆Y₀.₄O₁.₈ and 4H-SiC(0001), with two interfaces", "formula": "Y14Zr21C120H24O75Si120", "method": "Quenched from the melt with the learned potential PET-MAD, and partly relaxed in r²SCAN with the channel's inner planes held. The barriers use this stack's line-up, HSE06 edges for the channel, and dielectric-dependent PBE0 edges for the vibrating glass. The channel is two mirrored halves, whose backs are capped with hydrogen and face each other across a gap.", "check_against_measurements": {"summary": "Barriers for holes were compared with 18 photoemission values from three groups, mostly of simple oxides on GaN. A change of insulator within one group's values was 0.63 eV off, against 1.03 eV for predicting no change, but among the metal oxides alone it was hardly better than predicting no change. Barriers for electrons failed the same check (1.6 eV off, no better than no change), and oxynitrides, the interface's own dipole and the other properties are unchecked.", "properties": {"barrier for holes": {"bar": "missed, with an error in a change of 0.63 eV, where 0.5 was allowed and predicting no change gives 1.03", "least_change_taken_as_resolved": "0.65 eV"}}, "failed": {"barrier for electrons": "an error in a change of 1.63 eV, against a bar of 0.50 and 1.60 for predicting no change"}}, "known_limit": "Against 12 measured cases on GaN and SiC, ten of this method's conduction edges were within about 0.8 eV, as often high as low. MgO's was about 3 eV too low, and that of an oxide of Al and Ti 1.5 eV too high. So a change in the barrier for electrons between insulators was no better than predicting none.", "caveats": ["By our own rule, a cell is partly crystallised if its cations' strongest Bragg peak is over half a perfect crystal's. Glassy ones have 0.15 to 0.4 of it, and some lie between.", "The hybrid's gaps of these glasses can miss those of real films by about 2 eV either way. Silica's is 9.9 eV against a measured 8.9 (Afanas'ev and Stesmans, 2000), and MgO's barriers on GaN are 2.3 eV for holes and 0.1 for electrons, against a measured 1.2 and 2.8 (Supardan and colleagues, 2019)."], "quench_ps": 13.8, "partly_crystallised": false, "strongest_bragg_peak_of_the_cations": 0.41, "barriers_ev": {"electrons": 0.421, "holes": 2.131}, "r2scan_gap_at_one_k_point_ev": 2.436, "largest_force_left_ev_angstrom": 0.085, "structure_from_learned_potential": {"lattice_angstrom": [[9.228, 5.328, 0.0], [-9.228, 5.328, 0.0], [0.0, 0.0, 44.789]], "sites_fractional": [["Si", 0.0026, 0.5017, 0.6124], ["Si", 0.1689, 0.8348, 0.6115], ["Si", 0.0025, 0.001, 0.6116], ["Si", 0.1692, 0.3339, 0.6124], ["Si", 0.3368, 0.6687, 0.6107], ["Si", 0.3367, 0.1708, 0.6123], ["Si", 0.503, 0.5036, 0.6103], ["Si", 0.6703, 0.8398, 0.6101], ["Si", 0.5073, 0.0037, 0.6126], ["Si", 0.6678, 0.3342, 0.6125], ["Si", 0.8339, 0.6681, 0.6121], ["Si", 0.8382, 0.1699, 0.6121], ["C", 0.1682, 0.668, 0.5978], ["C", 0.3376, 0.0026, 0.599], ["C", 0.1691, 0.1681, 0.5981], ["C", 0.3344, 0.5002, 0.5976], ["C", 0.5025, 0.8366, 0.5973], ["C", 0.5024, 0.3358, 0.5976], ["C", 0.6698, 0.6709, 0.5975], ["C", 0.8376, 0.0042, 0.5974], ["C", 0.6711, 0.1692, 0.5981], ["C", 0.8355, 0.502, 0.5985], ["C", 0.0014, 0.8334, 0.5979], ["C", 0.0035, 0.336, 0.5984], ["Si", 0.1664, 0.6667, 0.5556], ["Si", 0.3342, 0.0005, 0.5561], ["Si", 0.1671, 0.167, 0.5558], ["Si", 0.333, 0.4995, 0.5555], ["Si", 0.5003, 0.8342, 0.5553], ["Si", 0.5002, 0.3335, 0.5557], ["Si", 0.6674, 0.6674, 0.5554], ["Si", 0.8342, 0.001, 0.5554], ["Si", 0.6674, 0.1671, 0.5559], ["Si", 0.8338, 0.5004, 0.556], ["Si", 0.0001, 0.833, 0.5557], ["Si", 0.0004, 0.3338, 0.5559], ["C", 0.1667, 0.5, 0.5417], ["C", 0.3333, 0.8333, 0.5417], ["C", 0.1667, 1.0, 0.5417], ["C", 0.3333, 0.3333, 0.5417], ["C", 0.5, 0.6667, 0.5417], ["C", 0.5, 0.1667, 0.5417], ["C", 0.6667, 0.5, 0.5417], ["C", 0.8333, 0.8333, 0.5417], ["C", 0.6667, 1.0, 0.5417], ["C", 0.8333, 0.3333, 0.5417], ["C", 0.0, 0.6667, 0.5417], ["C", 0.0, 0.1667, 0.5417], ["Si", 0.1667, 0.5, 0.4994], ["Si", 0.3333, 0.8333, 0.4994], ["Si", 0.1667, 1.0, 0.4994], ["Si", 0.3333, 0.3333, 0.4994], ["Si", 0.5, 0.6667, 0.4994], ["Si", 0.5, 0.1667, 0.4994], ["Si", 0.6667, 0.5, 0.4994], ["Si", 0.8333, 0.8333, 0.4994], ["Si", 0.6667, 1.0, 0.4994], ["Si", 0.8333, 0.3333, 0.4994], ["Si", 0.0, 0.6667, 0.4994], ["Si", 0.0, 0.1667, 0.4994], ["C", 0.1667, 0.6667, 0.4853], ["C", 0.3333, 0.0, 0.4853], ["C", 0.1667, 0.1667, 0.4853], ["C", 0.3333, 0.5, 0.4853], ["C", 0.5, 0.8333, 0.4853], ["C", 0.5, 0.3333, 0.4853], ["C", 0.6667, 0.6667, 0.4853], ["C", 0.8333, 0.0, 0.4853], ["C", 0.6667, 0.1667, 0.4853], ["C", 0.8333, 0.5, 0.4853], ["C", 0.0, 0.8333, 0.4853], ["C", 0.0, 0.3333, 0.4853], ["Si", 0.1667, 0.6667, 0.4432], ["Si", 0.3333, 0.0, 0.4432], ["Si", 0.1667, 0.1667, 0.4432], ["Si", 0.3333, 0.5, 0.4432], ["Si", 0.5, 0.8333, 0.4432], ["Si", 0.5, 0.3333, 0.4432], ["Si", 0.6667, 0.6667, 0.4432], ["Si", 0.8333, 0.0, 0.4432], ["Si", 0.6667, 0.1667, 0.4432], ["Si", 0.8333, 0.5, 0.4432], ["Si", 0.0, 0.8333, 0.4432], ["Si", 0.0, 0.3333, 0.4432], ["C", 1.0, 0.5, 0.4293], ["C", 0.1667, 0.8333, 0.4293], ["C", 0.0, 0.0, 0.4293], ["C", 0.1667, 0.3333, 0.4293], ["C", 0.3333, 0.6667, 0.4293], ["C", 0.3333, 0.1667, 0.4293], ["C", 0.5, 0.5, 0.4293], ["C", 0.6667, 0.8333, 0.4293], ["C", 0.5, 1.0, 0.4293], ["C", 0.6667, 0.3333, 0.4293], ["C", 0.8333, 0.6667, 0.4293], ["C", 0.8333, 0.1667, 0.4293], ["Si", 1.0, 0.5, 0.387], ["Si", 0.1667, 0.8333, 0.387], ["Si", 0.0, 0.0, 0.387], ["Si", 0.1667, 0.3333, 0.387], ["Si", 0.3333, 0.6667, 0.387], ["Si", 0.3333, 0.1667, 0.387], ["Si", 0.5, 0.5, 0.387], ["Si", 0.6667, 0.8333, 0.387], ["Si", 0.5, 1.0, 0.387], ["Si", 0.6667, 0.3333, 0.387], ["Si", 0.8333, 0.6667, 0.387], ["Si", 0.8333, 0.1667, 0.387], ["C", 0.1667, 0.6667, 0.3729], ["C", 0.3333, 0.0, 0.3729], ["C", 0.1667, 0.1667, 0.3729], ["C", 0.3333, 0.5, 0.3729], ["C", 0.5, 0.8333, 0.3729], ["C", 0.5, 0.3333, 0.3729], ["C", 0.6667, 0.6667, 0.3729], ["C", 0.8333, 0.0, 0.3729], ["C", 0.6667, 0.1667, 0.3729], ["C", 0.8333, 0.5, 0.3729], ["C", 0.0, 0.8333, 0.3729], ["C", 0.0, 0.3333, 0.3729], ["H", 0.1667, 0.6667, 0.349], ["H", 0.3333, 0.0, 0.349], ["H", 0.1667, 0.1667, 0.349], ["H", 0.3333, 0.5, 0.349], ["H", 0.5, 0.8333, 0.349], ["H", 0.5, 0.3333, 0.349], ["H", 0.6667, 0.6667, 0.349], ["H", 0.8333, 0.0, 0.349], ["H", 0.6667, 0.1667, 0.349], ["H", 0.8333, 0.5, 0.349], ["H", 0.0, 0.8333, 0.349], ["H", 0.0, 0.3333, 0.349], ["Si", 0.0024, 0.506, 0.0002], ["Si", 0.164, 0.8349, 0.0006], ["Si", 0.9995, 0.0012, 0.9992], ["Si", 0.1613, 0.3298, 0.0015], ["Si", 0.3307, 0.6647, 0.0018], ["Si", 0.3314, 0.1651, 0.9991], ["Si", 0.4955, 0.4979, 0.9979], ["Si", 0.665, 0.8393, 0.9971], ["Si", 0.4965, 0.0004, 0.9995], ["Si", 0.6703, 0.341, 0.9999], ["Si", 0.8349, 0.6721, 0.9989], ["Si", 0.836, 0.1717, 0.9988], ["C", 0.1674, 0.6702, 0.0148], ["C", 0.3322, 0.0005, 0.014], ["C", 0.1654, 0.1656, 0.014], ["C", 0.3311, 0.4973, 0.014], ["C", 0.4989, 0.8345, 0.0135], ["C", 0.4993, 0.3347, 0.0131], ["C", 0.6631, 0.6685, 0.0112], ["C", 0.833, 0.0027, 0.0127], ["C", 0.6667, 0.1688, 0.0124], ["C", 0.835, 0.5054, 0.0141], ["C", 0.9992, 0.8365, 0.0143], ["C", 0.9984, 0.3358, 0.0142], ["Si", 0.1666, 0.6675, 0.0566], ["Si", 0.3333, 0.0001, 0.0561], ["Si", 0.1663, 0.166, 0.0562], ["Si", 0.3334, 0.4992, 0.0563], ["Si", 0.5003, 0.8338, 0.056], ["Si", 0.4999, 0.3339, 0.0557], ["Si", 0.6658, 0.667, 0.055], ["Si", 0.8332, 0.0003, 0.0555], ["Si", 0.6668, 0.167, 0.0556], ["Si", 0.8336, 0.5012, 0.0561], ["Si", 0.9998, 0.834, 0.0562], ["Si", 0.9992, 0.3334, 0.0564], ["C", 0.1667, 0.5, 0.0701], ["C", 0.3333, 0.8333, 0.0701], ["C", 0.1667, 1.0, 0.0701], ["C", 0.3333, 0.3333, 0.0701], ["C", 0.5, 0.6667, 0.0701], ["C", 0.5, 0.1667, 0.0701], ["C", 0.6667, 0.5, 0.0701], ["C", 0.8333, 0.8333, 0.0701], ["C", 0.6667, 1.0, 0.0701], ["C", 0.8333, 0.3333, 0.0701], ["C", 0.0, 0.6667, 0.0701], ["C", 0.0, 0.1667, 0.0701], ["Si", 0.1667, 0.5, 0.1124], ["Si", 0.3333, 0.8333, 0.1124], ["Si", 0.1667, 1.0, 0.1124], ["Si", 0.3333, 0.3333, 0.1124], ["Si", 0.5, 0.6667, 0.1124], ["Si", 0.5, 0.1667, 0.1124], ["Si", 0.6667, 0.5, 0.1124], ["Si", 0.8333, 0.8333, 0.1124], ["Si", 0.6667, 1.0, 0.1124], ["Si", 0.8333, 0.3333, 0.1124], ["Si", 0.0, 0.6667, 0.1124], ["Si", 0.0, 0.1667, 0.1124], ["C", 0.1667, 0.6667, 0.1265], ["C", 0.3333, 0.0, 0.1265], ["C", 0.1667, 0.1667, 0.1265], ["C", 0.3333, 0.5, 0.1265], ["C", 0.5, 0.8333, 0.1265], ["C", 0.5, 0.3333, 0.1265], ["C", 0.6667, 0.6667, 0.1265], ["C", 0.8333, 0.0, 0.1265], ["C", 0.6667, 0.1667, 0.1265], ["C", 0.8333, 0.5, 0.1265], ["C", 0.0, 0.8333, 0.1265], ["C", 0.0, 0.3333, 0.1265], ["Si", 0.1667, 0.6667, 0.1687], ["Si", 0.3333, 0.0, 0.1687], ["Si", 0.1667, 0.1667, 0.1687], ["Si", 0.3333, 0.5, 0.1687], ["Si", 0.5, 0.8333, 0.1687], ["Si", 0.5, 0.3333, 0.1687], ["Si", 0.6667, 0.6667, 0.1687], ["Si", 0.8333, 0.0, 0.1687], ["Si", 0.6667, 0.1667, 0.1687], ["Si", 0.8333, 0.5, 0.1687], ["Si", 0.0, 0.8333, 0.1687], ["Si", 0.0, 0.3333, 0.1687], ["C", 1.0, 0.5, 0.1826], ["C", 0.1667, 0.8333, 0.1826], ["C", 0.0, 0.0, 0.1826], ["C", 0.1667, 0.3333, 0.1826], ["C", 0.3333, 0.6667, 0.1826], ["C", 0.3333, 0.1667, 0.1826], ["C", 0.5, 0.5, 0.1826], ["C", 0.6667, 0.8333, 0.1826], ["C", 0.5, 1.0, 0.1826], ["C", 0.6667, 0.3333, 0.1826], ["C", 0.8333, 0.6667, 0.1826], ["C", 0.8333, 0.1667, 0.1826], ["Si", 1.0, 0.5, 0.2249], ["Si", 0.1667, 0.8333, 0.2249], ["Si", 0.0, 0.0, 0.2249], ["Si", 0.1667, 0.3333, 0.2249], ["Si", 0.3333, 0.6667, 0.2249], ["Si", 0.3333, 0.1667, 0.2249], ["Si", 0.5, 0.5, 0.2249], ["Si", 0.6667, 0.8333, 0.2249], ["Si", 0.5, 1.0, 0.2249], ["Si", 0.6667, 0.3333, 0.2249], ["Si", 0.8333, 0.6667, 0.2249], ["Si", 0.8333, 0.1667, 0.2249], ["C", 0.1667, 0.6667, 0.2389], ["C", 0.3333, 0.0, 0.2389], ["C", 0.1667, 0.1667, 0.2389], ["C", 0.3333, 0.5, 0.2389], ["C", 0.5, 0.8333, 0.2389], ["C", 0.5, 0.3333, 0.2389], ["C", 0.6667, 0.6667, 0.2389], ["C", 0.8333, 0.0, 0.2389], ["C", 0.6667, 0.1667, 0.2389], ["C", 0.8333, 0.5, 0.2389], ["C", 0.0, 0.8333, 0.2389], ["C", 0.0, 0.3333, 0.2389], ["H", 0.1667, 0.6667, 0.2628], ["H", 0.3333, 0.0, 0.2628], ["H", 0.1667, 0.1667, 0.2628], ["H", 0.3333, 0.5, 0.2628], ["H", 0.5, 0.8333, 0.2628], ["H", 0.5, 0.3333, 0.2628], ["H", 0.6667, 0.6667, 0.2628], ["H", 0.8333, 0.0, 0.2628], ["H", 0.6667, 0.1667, 0.2628], ["H", 0.8333, 0.5, 0.2628], ["H", 0.0, 0.8333, 0.2628], ["H", 0.0, 0.3333, 0.2628], ["O", 0.0425, 0.3653, 0.9121], ["O", 0.2562, 0.4209, 0.7899], ["O", 0.0013, 0.9898, 0.6477], ["Zr", 0.0169, 0.8609, 0.6786], ["O", 0.8422, 0.4431, 0.8592], ["O", 0.8245, 0.6695, 0.6495], ["O", 0.5375, 0.5416, 0.7074], ["O", 0.1593, 0.8352, 0.9637], ["O", 0.3369, 0.8458, 0.6987], ["O", 0.2099, 0.6571, 0.8553], ["Zr", 0.7367, 0.5856, 0.8724], ["Zr", 0.1956, 0.6693, 0.6768], ["O", 0.6807, 0.9487, 0.7653], ["O", 0.5723, 0.545, 0.7688], ["Zr", 0.5892, 0.9385, 0.8084], ["O", 0.9619, 0.0206, 0.8148], ["Y", 0.6982, 0.7646, 0.7446], ["Y", 0.3627, 0.3553, 0.6811], ["O", 0.5268, 0.0122, 0.6494], ["O", 0.7809, 0.5357, 0.729], ["O", 0.6058, 0.2159, 0.8228], ["O", 0.3744, 0.6605, 0.7477], ["Y", 0.5816, 0.1195, 0.8686], ["O", 0.36, 0.1123, 0.8676], ["Zr", 0.6458, 0.6877, 0.6763], ["Zr", 0.7874, 0.4161, 0.8149], ["O", 0.5287, 0.7311, 0.8145], ["O", 0.3313, 0.6242, 0.9073], ["O", 0.3733, 0.2865, 0.8208], ["Zr", 0.0266, 0.1612, 0.9287], ["O", 0.0113, 0.5155, 0.9643], ["O", 0.5101, 0.9192, 0.9011], ["Zr", 0.5813, 0.3867, 0.7443], ["O", 0.8342, 0.0735, 0.9054], ["O", 0.4719, 0.4807, 0.9601], ["Zr", 0.994, 0.6476, 0.7487], ["O", 0.1947, 0.9505, 0.8107], ["O", 0.5476, 0.406, 0.8876], ["O", 0.0229, 0.6799, 0.6982], ["Zr", 0.0027, 0.8208, 0.9323], ["O", 0.1641, 0.8308, 0.6487], ["Y", 0.3169, 0.8055, 0.9336], ["O", 0.9453, 0.7872, 0.8492], ["Zr", 0.6667, 0.0256, 0.9338], ["O", 0.8662, 0.3257, 0.7028], ["Zr", 0.1996, 0.4576, 0.7469], ["O", 0.1601, 0.8194, 0.906], ["Y", 0.4071, 0.0698, 0.6834], ["O", 0.944, 0.8557, 0.7598], ["O", 0.3357, 0.6703, 0.6467], ["Zr", 0.9834, 0.8433, 0.8057], ["O", 0.3989, 0.5036, 0.8531], ["O", 0.0032, 0.0042, 0.9618], ["Y", 0.1333, 0.0917, 0.7436], ["O", 0.0288, 0.4797, 0.7529], ["O", 0.8674, 0.62, 0.9082], ["Zr", 0.4713, 0.5108, 0.8106], ["O", 0.6969, 0.3171, 0.7688], ["O", 0.1222, 0.2618, 0.8534], ["O", 0.1865, 0.2891, 0.7156], ["O", 0.8514, 0.6921, 0.963], ["O", 0.8769, 0.0934, 0.7049], ["Zr", 0.0132, 0.2861, 0.6838], ["Y", 0.8697, 0.9607, 0.8655], ["Y", 0.8646, 0.415, 0.9299], ["O", 0.8443, 0.1788, 0.9611], ["O", 0.6663, 0.3342, 0.6483], ["O", 0.0176, 0.2119, 0.763], ["O", 0.6803, 0.3588, 0.9634], ["O", 0.5079, 0.5172, 0.647], ["O", 0.1481, 0.3182, 0.9645], ["O", 0.3633, 0.1936, 0.7634], ["Y", 0.4512, 0.7276, 0.8661], ["O", 0.6631, 0.8667, 0.9608], ["Y", 0.0598, 0.4399, 0.8648], ["O", 0.8469, 0.1677, 0.6492], ["Y", 0.2053, 0.8587, 0.8588], ["O", 0.5881, 0.0632, 0.7142], ["O", 0.4992, 0.2807, 0.7052], ["Zr", 0.6844, 0.0085, 0.6812], ["O", 0.6853, 0.7436, 0.8741], ["O", 0.7184, 0.0275, 0.8435], ["O", 0.0068, 0.5024, 0.6496], ["O", 0.4656, 0.9926, 0.7788], ["Y", 0.7987, 0.1923, 0.7457], ["Y", 0.813, 0.4741, 0.6821], ["O", 0.6682, 0.5185, 0.8268], ["O", 0.1686, 0.3281, 0.6493], ["Zr", 0.0635, 0.2465, 0.8086], ["Zr", 0.4093, 0.8596, 0.7415], ["O", 0.3431, 0.1801, 0.6488], ["O", 0.6713, 0.8515, 0.6469], ["O", 0.3314, 0.159, 0.9631], ["O", 0.9239, 0.6242, 0.7928], ["O", 0.602, 0.8194, 0.7034], ["O", 0.6554, 0.2105, 0.9144], ["O", 0.9495, 0.342, 0.8165], ["O", 0.1776, 0.0163, 0.7019], ["O", 0.2007, 0.8017, 0.7508], ["Zr", 0.3339, 0.2932, 0.8674], ["Zr", 0.4017, 0.1211, 0.8027], ["O", 0.2631, 0.2945, 0.912], ["O", 0.4331, 0.9248, 0.8388], ["O", 0.3221, 0.648, 0.9652], ["O", 0.0213, 0.9892, 0.9045], ["Zr", 0.2982, 0.4786, 0.9368], ["Y", 0.4966, 0.2944, 0.9336], ["O", 0.8304, 0.7916, 0.7009], ["O", 0.1675, 0.4983, 0.6999], ["O", 0.491, 0.9934, 0.9622]]}, "structure_after_r2scan": {"lattice_angstrom": [[9.228, 5.328, 0.0], [-9.228, 5.328, 0.0], [0.0, 0.0, 44.789]], "sites_fractional": [["Si", 0.0005, 0.499, 0.6125], ["Si", 0.1678, 0.8329, 0.6118], ["Si", 0.0007, 0.9987, 0.6119], ["Si", 0.1674, 0.3315, 0.6125], ["Si", 0.3353, 0.6664, 0.611], ["Si", 0.3349, 0.1681, 0.6125], ["Si", 0.5005, 0.5009, 0.6106], ["Si", 0.6683, 0.837, 0.6102], ["Si", 0.5056, 0.0014, 0.6126], ["Si", 0.6656, 0.332, 0.6128], ["Si", 0.832, 0.6654, 0.6121], ["Si", 0.836, 0.1672, 0.6122], ["C", 0.1669, 0.6661, 0.5981], ["C", 0.3362, 0.0005, 0.5992], ["C", 0.1674, 0.1659, 0.5983], ["C", 0.3328, 0.4984, 0.5977], ["C", 0.5009, 0.8343, 0.5975], ["C", 0.5007, 0.3338, 0.5978], ["C", 0.6679, 0.6685, 0.5977], ["C", 0.8359, 0.0017, 0.5976], ["C", 0.6694, 0.1674, 0.5982], ["C", 0.8339, 0.4998, 0.5987], ["C", 0.0002, 0.8316, 0.5982], ["C", 0.0017, 0.3336, 0.5986], ["Si", 0.1662, 0.6664, 0.5558], ["Si", 0.334, 0.0001, 0.5562], ["Si", 0.1668, 0.1666, 0.5559], ["Si", 0.3327, 0.4991, 0.5556], ["Si", 0.5, 0.8338, 0.5555], ["Si", 0.4999, 0.3331, 0.5558], ["Si", 0.667, 0.6669, 0.5555], ["Si", 0.8339, 0.0006, 0.5555], ["Si", 0.6671, 0.1667, 0.556], ["Si", 0.8335, 0.5, 0.5561], ["Si", 0.9999, 0.8326, 0.5558], ["Si", 0.0002, 0.3333, 0.556], ["C", 0.1667, 0.5, 0.5417], ["C", 0.3333, 0.8333, 0.5417], ["C", 0.1667, 1.0, 0.5417], ["C", 0.3333, 0.3333, 0.5417], ["C", 0.5, 0.6667, 0.5417], ["C", 0.5, 0.1667, 0.5417], ["C", 0.6667, 0.5, 0.5417], ["C", 0.8333, 0.8333, 0.5417], ["C", 0.6667, 1.0, 0.5417], ["C", 0.8333, 0.3333, 0.5417], ["C", 0.0, 0.6667, 0.5417], ["C", 0.0, 0.1667, 0.5417], ["Si", 0.1667, 0.5, 0.4994], ["Si", 0.3333, 0.8333, 0.4994], ["Si", 0.1667, 1.0, 0.4994], ["Si", 0.3333, 0.3333, 0.4994], ["Si", 0.5, 0.6667, 0.4994], ["Si", 0.5, 0.1667, 0.4994], ["Si", 0.6667, 0.5, 0.4994], ["Si", 0.8333, 0.8333, 0.4994], ["Si", 0.6667, 1.0, 0.4994], ["Si", 0.8333, 0.3333, 0.4994], ["Si", 0.0, 0.6667, 0.4994], ["Si", 0.0, 0.1667, 0.4994], ["C", 0.1667, 0.6667, 0.4853], ["C", 0.3333, 0.0, 0.4853], ["C", 0.1667, 0.1667, 0.4853], ["C", 0.3333, 0.5, 0.4853], ["C", 0.5, 0.8333, 0.4853], ["C", 0.5, 0.3333, 0.4853], ["C", 0.6667, 0.6667, 0.4853], ["C", 0.8333, 0.0, 0.4853], ["C", 0.6667, 0.1667, 0.4853], ["C", 0.8333, 0.5, 0.4853], ["C", 0.0, 0.8333, 0.4853], ["C", 0.0, 0.3333, 0.4853], ["Si", 0.1667, 0.6667, 0.4432], ["Si", 0.3333, 0.0, 0.4432], ["Si", 0.1667, 0.1667, 0.4432], ["Si", 0.3333, 0.5, 0.4432], ["Si", 0.5, 0.8333, 0.4432], ["Si", 0.5, 0.3333, 0.4432], ["Si", 0.6667, 0.6667, 0.4432], ["Si", 0.8333, 0.0, 0.4432], ["Si", 0.6667, 0.1667, 0.4432], ["Si", 0.8333, 0.5, 0.4432], ["Si", 0.0, 0.8333, 0.4432], ["Si", 0.0, 0.3333, 0.4432], ["C", 1.0, 0.5, 0.4293], ["C", 0.1667, 0.8333, 0.4293], ["C", 0.0, 0.0, 0.4293], ["C", 0.1667, 0.3333, 0.4293], ["C", 0.3333, 0.6667, 0.4293], ["C", 0.3333, 0.1667, 0.4293], ["C", 0.5, 0.5, 0.4293], ["C", 0.6667, 0.8333, 0.4293], ["C", 0.5, 1.0, 0.4293], ["C", 0.6667, 0.3333, 0.4293], ["C", 0.8333, 0.6667, 0.4293], ["C", 0.8333, 0.1667, 0.4293], ["Si", 1.0, 0.5, 0.387], ["Si", 0.1667, 0.8333, 0.387], ["Si", 0.0, 0.0, 0.387], ["Si", 0.1667, 0.3333, 0.387], ["Si", 0.3333, 0.6667, 0.387], ["Si", 0.3333, 0.1667, 0.387], ["Si", 0.5, 0.5, 0.387], ["Si", 0.6667, 0.8333, 0.387], ["Si", 0.5, 1.0, 0.387], ["Si", 0.6667, 0.3333, 0.387], ["Si", 0.8333, 0.6667, 0.387], ["Si", 0.8333, 0.1667, 0.387], ["C", 0.1667, 0.6667, 0.3729], ["C", 0.3333, 0.0, 0.3729], ["C", 0.1667, 0.1667, 0.3729], ["C", 0.3333, 0.5, 0.3729], ["C", 0.5, 0.8333, 0.3729], ["C", 0.5, 0.3333, 0.3729], ["C", 0.6667, 0.6667, 0.3729], ["C", 0.8333, 0.0, 0.3729], ["C", 0.6667, 0.1667, 0.3729], ["C", 0.8333, 0.5, 0.3729], ["C", 0.0, 0.8333, 0.3729], ["C", 0.0, 0.3333, 0.3729], ["H", 0.1667, 0.6667, 0.349], ["H", 0.3333, 0.0, 0.349], ["H", 0.1667, 0.1667, 0.349], ["H", 0.3333, 0.5, 0.349], ["H", 0.5, 0.8333, 0.349], ["H", 0.5, 0.3333, 0.349], ["H", 0.6667, 0.6667, 0.349], ["H", 0.8333, 0.0, 0.349], ["H", 0.6667, 0.1667, 0.349], ["H", 0.8333, 0.5, 0.349], ["H", 0.0, 0.8333, 0.349], ["H", 0.0, 0.3333, 0.349], ["Si", 0.0014, 0.5036, 0.0002], ["Si", 0.1634, 0.8332, 0.0008], ["Si", 0.9989, 0.9995, 0.9993], ["Si", 0.1604, 0.3281, 0.0014], ["Si", 0.3305, 0.6624, 0.0022], ["Si", 0.331, 0.1636, 0.9996], ["Si", 0.4968, 0.4957, 0.9986], ["Si", 0.6642, 0.8365, 0.9979], ["Si", 0.495, 0.9975, 0.9998], ["Si", 0.669, 0.3377, 0.0002], ["Si", 0.8342, 0.6699, 0.9993], ["Si", 0.8341, 0.1685, 0.9991], ["C", 0.1667, 0.6682, 0.0147], ["C", 0.3314, 0.9987, 0.0142], ["C", 0.1648, 0.1645, 0.014], ["C", 0.3309, 0.4951, 0.0142], ["C", 0.498, 0.8324, 0.0139], ["C", 0.4993, 0.3326, 0.0135], ["C", 0.6633, 0.6668, 0.0117], ["C", 0.8325, 0.0007, 0.013], ["C", 0.6654, 0.1663, 0.0127], ["C", 0.8341, 0.5031, 0.0141], ["C", 0.9988, 0.8349, 0.0144], ["C", 0.9975, 0.3337, 0.0142], ["Si", 0.1664, 0.6671, 0.0565], ["Si", 0.333, 0.9996, 0.0562], ["Si", 0.1662, 0.1658, 0.0561], ["Si", 0.3331, 0.4986, 0.0563], ["Si", 0.4999, 0.8334, 0.056], ["Si", 0.4999, 0.3334, 0.0558], ["Si", 0.6658, 0.6666, 0.0551], ["Si", 0.8332, 1.0, 0.0556], ["Si", 0.6665, 0.1664, 0.0556], ["Si", 0.8335, 0.5008, 0.056], ["Si", 0.9998, 0.8338, 0.0562], ["Si", 0.999, 0.3331, 0.0562], ["C", 0.1667, 0.5, 0.0701], ["C", 0.3333, 0.8333, 0.0701], ["C", 0.1667, 1.0, 0.0701], ["C", 0.3333, 0.3333, 0.0701], ["C", 0.5, 0.6667, 0.0701], ["C", 0.5, 0.1667, 0.0701], ["C", 0.6667, 0.5, 0.0701], ["C", 0.8333, 0.8333, 0.0701], ["C", 0.6667, 1.0, 0.0701], ["C", 0.8333, 0.3333, 0.0701], ["C", 0.0, 0.6667, 0.0701], ["C", 0.0, 0.1667, 0.0701], ["Si", 0.1667, 0.5, 0.1124], ["Si", 0.3333, 0.8333, 0.1124], ["Si", 0.1667, 1.0, 0.1124], ["Si", 0.3333, 0.3333, 0.1124], ["Si", 0.5, 0.6667, 0.1124], ["Si", 0.5, 0.1667, 0.1124], ["Si", 0.6667, 0.5, 0.1124], ["Si", 0.8333, 0.8333, 0.1124], ["Si", 0.6667, 1.0, 0.1124], ["Si", 0.8333, 0.3333, 0.1124], ["Si", 0.0, 0.6667, 0.1124], ["Si", 0.0, 0.1667, 0.1124], ["C", 0.1667, 0.6667, 0.1265], ["C", 0.3333, 0.0, 0.1265], ["C", 0.1667, 0.1667, 0.1265], ["C", 0.3333, 0.5, 0.1265], ["C", 0.5, 0.8333, 0.1265], ["C", 0.5, 0.3333, 0.1265], ["C", 0.6667, 0.6667, 0.1265], ["C", 0.8333, 0.0, 0.1265], ["C", 0.6667, 0.1667, 0.1265], ["C", 0.8333, 0.5, 0.1265], ["C", 0.0, 0.8333, 0.1265], ["C", 0.0, 0.3333, 0.1265], ["Si", 0.1667, 0.6667, 0.1687], ["Si", 0.3333, 0.0, 0.1687], ["Si", 0.1667, 0.1667, 0.1687], ["Si", 0.3333, 0.5, 0.1687], ["Si", 0.5, 0.8333, 0.1687], ["Si", 0.5, 0.3333, 0.1687], ["Si", 0.6667, 0.6667, 0.1687], ["Si", 0.8333, 0.0, 0.1687], ["Si", 0.6667, 0.1667, 0.1687], ["Si", 0.8333, 0.5, 0.1687], ["Si", 0.0, 0.8333, 0.1687], ["Si", 0.0, 0.3333, 0.1687], ["C", 1.0, 0.5, 0.1826], ["C", 0.1667, 0.8333, 0.1826], ["C", 0.0, 0.0, 0.1826], ["C", 0.1667, 0.3333, 0.1826], ["C", 0.3333, 0.6667, 0.1826], ["C", 0.3333, 0.1667, 0.1826], ["C", 0.5, 0.5, 0.1826], ["C", 0.6667, 0.8333, 0.1826], ["C", 0.5, 1.0, 0.1826], ["C", 0.6667, 0.3333, 0.1826], ["C", 0.8333, 0.6667, 0.1826], ["C", 0.8333, 0.1667, 0.1826], ["Si", 1.0, 0.5, 0.2249], ["Si", 0.1667, 0.8333, 0.2249], ["Si", 0.0, 0.0, 0.2249], ["Si", 0.1667, 0.3333, 0.2249], ["Si", 0.3333, 0.6667, 0.2249], ["Si", 0.3333, 0.1667, 0.2249], ["Si", 0.5, 0.5, 0.2249], ["Si", 0.6667, 0.8333, 0.2249], ["Si", 0.5, 1.0, 0.2249], ["Si", 0.6667, 0.3333, 0.2249], ["Si", 0.8333, 0.6667, 0.2249], ["Si", 0.8333, 0.1667, 0.2249], ["C", 0.1667, 0.6667, 0.2389], ["C", 0.3333, 0.0, 0.2389], ["C", 0.1667, 0.1667, 0.2389], ["C", 0.3333, 0.5, 0.2389], ["C", 0.5, 0.8333, 0.2389], ["C", 0.5, 0.3333, 0.2389], ["C", 0.6667, 0.6667, 0.2389], ["C", 0.8333, 0.0, 0.2389], ["C", 0.6667, 0.1667, 0.2389], ["C", 0.8333, 0.5, 0.2389], ["C", 0.0, 0.8333, 0.2389], ["C", 0.0, 0.3333, 0.2389], ["H", 0.1667, 0.6667, 0.2628], ["H", 0.3333, 0.0, 0.2628], ["H", 0.1667, 0.1667, 0.2628], ["H", 0.3333, 0.5, 0.2628], ["H", 0.5, 0.8333, 0.2628], ["H", 0.5, 0.3333, 0.2628], ["H", 0.6667, 0.6667, 0.2628], ["H", 0.8333, 0.0, 0.2628], ["H", 0.6667, 0.1667, 0.2628], ["H", 0.8333, 0.5, 0.2628], ["H", 0.0, 0.8333, 0.2628], ["H", 0.0, 0.3333, 0.2628], ["O", 0.0255, 0.3488, 0.911], ["O", 0.2471, 0.4048, 0.7904], ["O", 0.9978, 0.9867, 0.6482], ["Zr", 0.011, 0.8527, 0.6781], ["O", 0.8372, 0.4343, 0.8586], ["O", 0.8229, 0.6655, 0.6497], ["O", 0.5383, 0.5329, 0.7074], ["O", 0.1579, 0.8318, 0.964], ["O", 0.3325, 0.8351, 0.6994], ["O", 0.205, 0.6461, 0.8569], ["Zr", 0.7323, 0.5744, 0.8726], ["Zr", 0.1915, 0.6617, 0.6767], ["O", 0.6695, 0.9306, 0.7651], ["O", 0.5654, 0.5305, 0.7691], ["Zr", 0.5817, 0.9219, 0.8089], ["O", 0.9545, 0.0051, 0.8148], ["Y", 0.6914, 0.7488, 0.7444], ["Y", 0.3585, 0.3473, 0.6809], ["O", 0.5226, 0.0064, 0.6496], ["O", 0.7768, 0.522, 0.7293], ["O", 0.5978, 0.2034, 0.8234], ["O", 0.371, 0.6469, 0.7488], ["Y", 0.5769, 0.1067, 0.8689], ["O", 0.3566, 0.1012, 0.8715], ["Zr", 0.6429, 0.6812, 0.6761], ["Zr", 0.7795, 0.4037, 0.8147], ["O", 0.5227, 0.7161, 0.8154], ["O", 0.3298, 0.6146, 0.9084], ["O", 0.3706, 0.2726, 0.822], ["Zr", 0.0249, 0.1565, 0.9285], ["O", 0.0096, 0.5123, 0.9643], ["O", 0.5046, 0.908, 0.902], ["Zr", 0.5756, 0.3762, 0.7437], ["O", 0.8285, 0.0576, 0.9061], ["O", 0.4768, 0.477, 0.961], ["Zr", 0.9916, 0.64, 0.7488], ["O", 0.1934, 0.9429, 0.812], ["O", 0.542, 0.3979, 0.8884], ["O", 0.0195, 0.6734, 0.6985], ["Zr", 0.999, 0.814, 0.9326], ["O", 0.164, 0.8282, 0.6492], ["Y", 0.3121, 0.796, 0.9341], ["O", 0.9419, 0.7759, 0.8496], ["Zr", 0.6638, 0.0157, 0.9344], ["O", 0.8602, 0.3162, 0.703], ["Zr", 0.1928, 0.4464, 0.7474], ["O", 0.1535, 0.8065, 0.9067], ["Y", 0.398, 0.0574, 0.6832], ["O", 0.9414, 0.8407, 0.7601], ["O", 0.3341, 0.6663, 0.6472], ["Zr", 0.9815, 0.8311, 0.8061], ["O", 0.3906, 0.49, 0.8534], ["O", 0.0019, 0.0016, 0.962], ["Y", 0.125, 0.0806, 0.7433], ["O", 0.0229, 0.469, 0.7541], ["O", 0.8602, 0.6088, 0.9086], ["Zr", 0.4627, 0.4955, 0.8108], ["O", 0.6826, 0.2999, 0.7691], ["O", 0.1139, 0.2461, 0.8535], ["O", 0.1806, 0.2808, 0.7157], ["O", 0.8495, 0.6888, 0.9634], ["O", 0.8719, 0.085, 0.7048], ["Zr", 0.0087, 0.2791, 0.6835], ["Y", 0.8665, 0.9491, 0.8658], ["Y", 0.8611, 0.4058, 0.9303], ["O", 0.8391, 0.1728, 0.9615], ["O", 0.6627, 0.3315, 0.6487], ["O", 0.0078, 0.1981, 0.7632], ["O", 0.6773, 0.3514, 0.9637], ["O", 0.5034, 0.5114, 0.6474], ["O", 0.1479, 0.3177, 0.9643], ["O", 0.3517, 0.1819, 0.7634], ["Y", 0.446, 0.7153, 0.8668], ["O", 0.6607, 0.8604, 0.9617], ["Y", 0.0525, 0.4272, 0.8644], ["O", 0.8426, 0.1636, 0.6493], ["Y", 0.202, 0.8484, 0.8597], ["O", 0.5843, 0.0533, 0.7143], ["O", 0.485, 0.2649, 0.7058], ["Zr", 0.6804, 0.0015, 0.6807], ["O", 0.6814, 0.7325, 0.8748], ["O", 0.7133, 0.0138, 0.8437], ["O", 0.0034, 0.498, 0.6498], ["O", 0.4582, 0.9759, 0.7794], ["Y", 0.7908, 0.1797, 0.7453], ["Y", 0.8115, 0.4679, 0.682], ["O", 0.6605, 0.5053, 0.827], ["O", 0.166, 0.3251, 0.6496], ["Zr", 0.0532, 0.2304, 0.8088], ["Zr", 0.4096, 0.847, 0.7416], ["O", 0.3389, 0.1737, 0.649], ["O", 0.6693, 0.8463, 0.6472], ["O", 0.3309, 0.158, 0.9636], ["O", 0.9201, 0.6125, 0.793], ["O", 0.5979, 0.8107, 0.7035], ["O", 0.6521, 0.2002, 0.9145], ["O", 0.9394, 0.3259, 0.8169], ["O", 0.1707, 0.0047, 0.7022], ["O", 0.1993, 0.7886, 0.7516], ["Zr", 0.3286, 0.2807, 0.8681], ["Zr", 0.3981, 0.1107, 0.8013], ["O", 0.2576, 0.288, 0.9124], ["O", 0.4286, 0.9095, 0.8401], ["O", 0.3238, 0.6434, 0.9657], ["O", 0.0207, 0.9829, 0.9047], ["Zr", 0.3085, 0.4746, 0.9381], ["Y", 0.4957, 0.2795, 0.9333], ["O", 0.8264, 0.7824, 0.7014], ["O", 0.1602, 0.4907, 0.7004], ["O", 0.488, 0.9877, 0.9626]]}, "definitions": "The barrier for holes is the channel's valence edge less the insulator's, and that for electrons is the insulator's conduction edge less the channel's. By our own rule, the glass's valence edge passes over one filled level for every 20 anions, which in oxides usually puts it 0.2 to 0.7 eV under the highest, and with nitrogen can put it further. Its conduction edge passes over up to as many empty levels that are spread over fewer than ten atoms.", "run_times": ["r²SCAN and HSE06 on the channel's crystal (8 atoms): 8 s on 16 vCPUs (Intel Xeon).", "melt, quench and vibrations of the glass with PET-MAD, 6 runs (98 atoms): 1,517 to 1,562 s each on 4 vCPUs (AMD EPYC).", "r²SCAN relaxation of the glass in the DFT code, 6 runs (98 atoms): 111 to 409 s each on 16 vCPUs (AMD EPYC).", "levels of the glass in the DFT code, once with HSE06 and twice with dielectric-dependent PBE0, 6 runs (98 atoms): 197 to 481 s each on 16 vCPUs (AMD EPYC, Intel Xeon).", "melt and quench of the insulator on the channel with PET-MAD, 10 runs (278 atoms): 1,093 to 1,462 s each on 16 vCPUs (AMD EPYC).", "r²SCAN relaxation of the stack in the DFT code, 10 runs (374 atoms): 188 to 637 s each on 16 vCPUs (AMD EPYC, Intel Xeon)."]}